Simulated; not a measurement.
{"formula": "Pd2ZnAl", "space_group": "P4/mmm", "property": "orbital make-up of the electronic states", "method": {"name": "r²SCAN, with Löwdin's projections of the states", "program": "our DFT code", "known_error": "In our tests on 61 crystals, our DFT code and VASP agreed within 0.05 eV on a centre and 1 point on a share nine times in ten, but another choice of orbitals often changes a share by 10 to 60% of itself, and typically moves a centre by 0.1 eV, or by 0.3 for an early metal's d and 0.7 for a metal's p."}, "notes": ["Our DFT code projects the states on free atoms' orbitals, made orthogonal by Löwdin's method, and our own script averages over energy, so counts and shares are approximate.", "A shell's centre is the mean energy of the middle 80% of its filled states, over all its element's atoms, and its marks are the means around their 10% and 90% points. Its count includes its share of the bonds, so a formally empty shell has one too.", "In our tests against measurement (in arXiv:1505.05245 and arXiv:2007.11150), r²SCAN put the d states of Zn and Cd 1.6 to 3.2 eV too high.", "Energies are from the Fermi level, and states are counted down to −12 eV, or −17 for Zn 3d and Al 3p. A shell may have gaps between its marks, so its centre is a mean and needn't be a level. Weight in a distant band can pull a mark far out, and the centre too.", "Densities of states are of both spins, and are converged to about 5%, except beside narrow peaks and in dips. Those at the Fermi level are averaged over about 0.1 eV, so beside a steep edge they take in its tail."], "caution": "Some of these results are doubtful; see the notes after them.", "values": {"filled_shells": {"Pd 4d": {"electrons_per_atom": 9.5, "centre_eV": -3.77, "lower_mark_eV": -5.9, "upper_mark_eV": -2.2}, "Zn 3d": {"electrons_per_atom": 10.0, "centre_eV": -7.61, "lower_mark_eV": -7.9, "upper_mark_eV": -6.7}, "Al 3p": {"electrons_per_atom": 2.3, "centre_eV": -4.23, "lower_mark_eV": -7.8, "upper_mark_eV": -0.6}}, "states_at_the_fermi_level_per_eV_per_atom": 0.34, "mean_states_per_eV_per_atom_in_ranges_from_the_fermi_level": {"−1.5 to 0 eV": 0.3, "−0.3 to 0 eV": 0.37, "0 to 0.3 eV": 0.31, "0 to 1.5 eV": 0.27}, "shares_at_the_fermi_level_percent": {"Pd 4d": 34, "Al 3p": 26, "Zn 3d": 1, "the rest": 40}, "states_at_the_fermi_level_per_eV_per_atom_of_its_element": {"Pd 4d": 0.23, "Zn 3d": 0.007, "Al 3p": 0.35}}, "structure": {"cell": {"a": 3.019, "c": 6.172}, "sites": [["Pd", "2g", 0, 0, 0.2574], ["Zn", "1c", 0.5, 0.5, 0], ["Al", "1d", 0.5, 0.5, 0.5]], "relaxed_in": "r²SCAN", "starting_structure": "a calculated one from the Alexandria database"}, "ground_state": {"method": "r²SCAN", "program": "our DFT code", "energy_above_hull_meV_per_atom": 7, "magnetic_order": "none"}, "notes_on_the_results": {"notes": ["Within 1.5 eV of the Fermi level the density of states, per eV and atom and averaged over about 0.1 eV, is highest (0.44) at −0.45 eV. Within 1.5 eV of the Fermi level it is lowest (0.14) at −1.35 eV.", "The rest of the states lies in shells that aren't named, such as most elements' outer s, or in no orbital, as between the atoms. At the Fermi level it is so large that the named shells are a poor description. Most metals' empty p shells aren't projected on, so their neighbours' counts and shares take in part of that weight."]}, "run_times": {"this_property": ["Our DFT code, r²SCAN single point with density of states (4 atoms, 864 k-points, 5,324-point k-mesh for the density of states): 22 s on 4 vCPUs (AMD EPYC)."]}}